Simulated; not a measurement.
{"series": "Sb adatoms on metals' fcc (100) faces", "what_changes": "the substrate's metal", "about": "These values are gathered from the members' own records, and the series may have further members that aren't given here. A pair of members is compared in the methods that have both. The methods disagree on it if two put it in opposite orders, each by more than any stated margin, and it's otherwise too close to tell if one is within that margin. Signs are counted likewise. A percentage is null where the mean size is within the margin. Agreement between methods doesn't show that they're right.", "quantities": [{"quantity": "barrier for hopping, in the easiest direction, in eV", "methods_and_checks": ["Plane-wave PAW in the DFT code. Sites and paths were searched on a learned potential that was corrected to each member's first method, and were converged in every semilocal one, while any hybrid's values are single points. A barrier for hopping is the highest saddle on the lowest route that was found from the adatom's lowest site to a copy of it, less that site's energy. On flat faces, mostly of metals, r²SCAN+rVV10's barriers have a median error of 26% against 87 measurements, which misses our mark of 20%."], "members": [{"member": "Al(100)", "r²SCAN+rVV10": 0.758, "PBEsol": 0.684, "RPBE": 0.643}, {"member": "fcc Co(100)", "RPBE": 0.57, "r²SCAN+rVV10": 0.636}, {"member": "Ni(100)", "RPBE": 0.729, "r²SCAN+rVV10": 0.803}, {"member": "Cu(100)", "r²SCAN+rVV10": 0.694, "PBEsol": 0.695, "RPBE": 0.632}, {"member": "Rh(100)", "note": "Its own record lists a doubt.", "r²SCAN+rVV10": 1.065, "PBEsol": 1.062, "RPBE": 0.943}, {"member": "Pd(100)", "note": "Its own record lists a doubt.", "PBEsol": 1.237, "r²SCAN+rVV10": 1.229, "RPBE": 1.119}, {"member": "Ag(100)", "r²SCAN+rVV10": 0.772, "PBEsol": 0.8, "RPBE": 0.718}, {"member": "Ir(100)", "r²SCAN+rVV10": 1.117, "PBEsol": 1.099, "RPBE": 0.989}, {"member": "Pt(100)", "r²SCAN+rVV10": 1.222, "PBEsol": 1.219, "RPBE": 1.091}, {"member": "Au(100)", "r²SCAN+rVV10": 0.937, "PBEsol": 0.967, "RPBE": 0.853}], "agreement": {"margin": 0.02, "RPBE against r²SCAN+rVV10": {"on_each_member's_sign": {"agree": 10, "disagree": 0}, "on_each_pair's_order": {"agree": 41, "disagree": 0, "too_close_to_tell": 4}, "mean_difference": -0.0946, "mean_absolute_difference_as_percent_of_the_mean_size": 10.2, "mean_absolute_difference_in_changes_between_members_as_percent_of_their_mean_size": 13.4}, "PBEsol against r²SCAN+rVV10": {"on_each_member's_sign": {"agree": 8, "disagree": 0}, "on_each_pair's_order": {"agree": 25, "disagree": 0, "too_close_to_tell": 3}, "mean_difference": -0.00387, "mean_absolute_difference_as_percent_of_the_mean_size": 2.1, "mean_absolute_difference_in_changes_between_members_as_percent_of_their_mean_size": 13.8}}}, {"quantity": "adsorption energy, in eV", "methods_and_checks": ["Plane-wave PAW in the DFT code. Sites and paths were searched on a learned potential that was corrected to each member's first method, and were converged in every semilocal one, while any hybrid's values are single points. An adsorption energy is from the clean slab and the free atom, and is negative where the atom binds. Against 26 measured adsorption energies of metal atoms, nearly all on metals, r²SCAN+rVV10's median error is 26% (0.53 eV; always guessing the measured median gives 15%), and it binds too strongly in 21. That misses our mark of 10%."], "members": [{"member": "Al(100)", "r²SCAN+rVV10": -3.7, "PBEsol": -3.965, "RPBE": -3.216}, {"member": "fcc Co(100)", "RPBE": -3.647, "r²SCAN+rVV10": -4.16}, {"member": "Ni(100)", "RPBE": -3.975, "r²SCAN+rVV10": -4.775}, {"member": "Cu(100)", "r²SCAN+rVV10": -3.824, "PBEsol": -4.024, "RPBE": -3.017}, {"member": "Rh(100)", "note": "Its own record lists a doubt.", "r²SCAN+rVV10": -5.532, "PBEsol": -5.714, "RPBE": -4.6}, {"member": "Pd(100)", "note": "Its own record lists a doubt.", "PBEsol": -5.701, "r²SCAN+rVV10": -5.334, "RPBE": -4.488}, {"member": "Ag(100)", "r²SCAN+rVV10": -3.211, "PBEsol": -3.493, "RPBE": -2.531}, {"member": "Ir(100)", "r²SCAN+rVV10": -5.93, "PBEsol": -6.042, "RPBE": -4.956}, {"member": "Pt(100)", "r²SCAN+rVV10": -6.004, "PBEsol": -6.15, "RPBE": -5.01}, {"member": "Au(100)", "r²SCAN+rVV10": -3.818, "PBEsol": -4.145, "RPBE": -3.066}], "agreement": {"margin": 0.02, "all methods": {"on_each_member's_sign": {"agree": 10, "disagree": 0}, "on_each_pair's_order": {"agree": 41, "disagree": 2, "too_close_to_tell": 2}}, "RPBE against r²SCAN+rVV10": {"on_each_member's_sign": {"agree": 10, "disagree": 0}, "on_each_pair's_order": {"agree": 42, "disagree": 2, "too_close_to_tell": 1}, "mean_difference": 0.778, "mean_absolute_difference_as_percent_of_the_mean_size": 16.8, "mean_absolute_difference_in_changes_between_members_as_percent_of_their_mean_size": 17.2}, "PBEsol against r²SCAN+rVV10": {"on_each_member's_sign": {"agree": 8, "disagree": 0}, "on_each_pair's_order": {"agree": 26, "disagree": 0, "too_close_to_tell": 2}, "mean_difference": -0.235, "mean_absolute_difference_as_percent_of_the_mean_size": 5.0, "mean_absolute_difference_in_changes_between_members_as_percent_of_their_mean_size": 8.2}}}, {"quantity": "barrier for exchange with a surface atom, in eV", "methods_and_checks": ["Plane-wave PAW in the DFT code. Sites and paths were searched on a learned potential that was corrected to each member's first method, and were converged in every semilocal one, while any hybrid's values are single points. In an exchange the adatom takes a surface atom's place, and that atom becomes the adatom. On flat faces, mostly of metals, r²SCAN+rVV10's barriers have a median error of 26% against 87 measurements, which misses our mark of 20%."], "members": [{"member": "Ni(100)", "RPBE": 1.179, "r²SCAN+rVV10": 1.369}, {"member": "Cu(100)", "r²SCAN+rVV10": 1.0, "PBEsol": 0.97, "RPBE": 0.83}, {"member": "Rh(100)", "note": "Its own record lists a doubt.", "r²SCAN+rVV10": 1.601, "PBEsol": 1.739, "RPBE": 1.438}, {"member": "Pd(100)", "note": "Its own record lists a doubt.", "PBEsol": 1.022, "r²SCAN+rVV10": 1.01, "RPBE": 0.818}, {"member": "Ag(100)", "r²SCAN+rVV10": 0.712, "PBEsol": 0.733, "RPBE": 0.553}], "agreement": {"margin": 0.02, "r²SCAN+rVV10 against RPBE": {"on_each_member's_sign": {"agree": 5, "disagree": 0}, "on_each_pair's_order": {"agree": 9, "disagree": 0, "too_close_to_tell": 1}, "mean_difference": 0.175, "mean_absolute_difference_as_percent_of_the_mean_size": 18.1, "mean_absolute_difference_in_changes_between_members_as_percent_of_their_mean_size": 4.4}, "PBEsol against RPBE": {"on_each_member's_sign": {"agree": 4, "disagree": 0}, "on_each_pair's_order": {"agree": 5, "disagree": 0, "too_close_to_tell": 1}, "mean_difference": 0.206, "mean_absolute_difference_as_percent_of_the_mean_size": 22.7, "mean_absolute_difference_in_changes_between_members_as_percent_of_their_mean_size": 19.0}}}]}